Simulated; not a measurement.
{"formula": "C8H16HgN6S2", "space_group": "C2/c", "property": "Bader charges", "method": {"name": "r²SCAN+rVV10, with Bader's analysis of the density", "program": "our DFT code", "known_error": "In our tests on over 100 crystals, our DFT code's and VASP's mean charges of an element differed by 0.01 e in the median, and by about 0.3 e at most, in perchlorates, where our DFT code's match a calculation with all the electrons."}, "notes": ["Sites are numbered by element in the order of the structure's list, and are given only where an element's atoms differ by 0.05 e or more.", "A Bader charge is not an oxidation state: in a salt it's usually smaller, and in an alloy it also counts how the atoms share the space.", "Our own script averages the atoms' charges, and gives any maximum of the density on a bond between two like atoms of a non-metal or metalloid to those atoms.", "The values leave out spin–orbit coupling.", "The remaining notes are on the crystal's structure and ground state.", "In a crystal of molecules, the gap in r²SCAN+rVV10 was typically 35 to 45% narrower than by G₀W₀ in our tests."], "structure": {"cell": {"a": 18.158, "b": 7.309, "c": 13.881, "beta": 127.93}, "sites": [["Hg", "4e", 0, 0.2383, 0.25], ["C", "8f", 0.0822, 0.2918, 0.1976], ["C", "8f", 0.1288, 0.2207, 0.6569], ["C", "8f", 0.1597, 0.1008, 0.8437], ["C", "8f", 0.1809, 0.5002, 0.9907], ["N", "8f", 0.1014, 0.176, 0.7329], ["N", "8f", 0.1324, 0.3064, 0.1731], ["N", "8f", 0.2504, 0.4112, 0.1061], ["H", "8f", 0.032, 0.1616, 0.6913], ["H", "8f", 0.0665, 0.2638, 0.568], ["H", "8f", 0.1128, 0.4649, 0.9656], ["H", "8f", 0.1593, 0.1022, 0.645], ["H", "8f", 0.1848, 0.4534, 0.9194], ["H", "8f", 0.179, 0.3332, 0.6964], ["H", "8f", 0.1898, 0.3512, 0.4989], ["H", "8f", 0.2257, 0.3582, 0.1493], ["S", "8f", 0.1184, 0.0259, 0.9204]], "relaxed_in": "r²SCAN+rVV10", "starting_structure": "a measured one from the Crystallography Open Database"}, "values": {"mean_charges_e": {"Hg": 0.74, "C": 0.63, "N": -1.32, "H": 0.16, "S": -0.19}, "charges_of_unlike_sites_e": {"C1": 0.85, "C2": 0.33, "C3": 1.0, "C4": 0.34, "N1": -1.29, "N2": -1.37, "N3": -1.32, "H1": 0.46, "H2": 0.06, "H3": 0.04, "H4": 0.06, "H5": 0.06, "H6": 0.05, "H7": 0.05, "H8": 0.5}, "mean_basin_volumes_Å3": {"Hg": 23.9, "C": 9.4, "N": 17.0, "H": 5.9, "S": 29.2}}, "ground_state": {"method": "r²SCAN+rVV10", "program": "our DFT code", "energy_above_hull_meV_per_atom": 192, "magnetic_order": "none"}, "notes_on_the_results": {"notes": ["The basins leave out 3% of the cell, where the density is under 0.001 electrons per bohr³.", "The remaining notes are on the crystal's structure and ground state.", "Its volume ends 6% smaller than in the measured structure from which it began. The calculation leaves out thermal and zero-point expansion."]}, "run_times": {"this_property": ["Our DFT code, r²SCAN+rVV10 single point with Bader charges (66 atoms, 60 k-points): 65 s on 16 vCPUs (Intel Xeon)."]}}